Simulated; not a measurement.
{"formula": "C16H19IO3S", "space_group": "P-1", "property": "band gap", "method": {"name": "HSE06, without phonons or spin–orbit coupling, but for the values that name the coupling", "program": "dft", "known_error": ""}, "notes": ["The change that spin–orbit coupling makes to the gap is from HSE06 made self-consistent with it.", "Coordinates of k are in the reciprocal axes of the conventional cell."], "values": {"band_gap_eV": 3.99, "gap_type": "direct", "valence_top_at": "zone-boundary point k = (0, 0, 0.5)", "conduction_bottom_at": "zone-boundary point k = (0, 0, 0.5)", "least_direct_gap_eV": 3.99, "band_gap_with_spin_orbit_eV": 3.96, "least_direct_gap_with_spin_orbit_eV": 3.96}, "structure": {"cell": {"a": 6.702, "b": 8.43, "c": 14.056, "alpha": 102.81, "beta": 99.87, "gamma": 90.95}, "sites": [["C", "2i", 0.0385, 0.213, 0.4225], ["C", "2i", 0.0542, 0.3589, 0.8017], ["C", "2i", 0.0758, 0.2618, 0.1061], ["C", "2i", 0.0873, 0.7506, 0.0906], ["C", "2i", 0.0878, 0.0347, 0.3894], ["C", "2i", 0.0995, 0.3299, 0.9556], ["C", "2i", 0.1134, 0.7302, 0.1911], ["C", "2i", 0.1128, 0.8181, 0.9384], ["C", "2i", 0.12, 0.4211, 0.7215], ["C", "2i", 0.1895, 0.3388, 0.0532], ["C", "2i", 0.1986, 0.8271, 0.0365], ["C", "2i", 0.2281, 0.3192, 0.477], ["C", "2i", 0.254, 0.0223, 0.3267], ["C", "2i", 0.3935, 0.4216, 0.0965], ["C", "2i", 0.3944, 0.3034, 0.4144], ["C", "2i", 0.4455, 0.1258, 0.3824], ["H", "2i", 0.0287, 0.7427, 0.6428], ["H", "2i", 0.0042, 0.3924, 0.6549], ["H", "2i", 0.0486, 0.0394, 0.652], ["H", "2i", 0.0769, 0.7787, 0.5303], ["H", "2i", 0.1364, 0.2659, 0.1833], ["H", "2i", 0.1429, 0.9861, 0.4545], ["H", "2i", 0.1509, 0.5532, 0.7453], ["H", "2i", 0.1901, 0.4466, 0.498], ["H", "2i", 0.1989, 0.0594, 0.2571], ["H", "2i", 0.2618, 0.3674, 0.7064], ["H", "2i", 0.2871, 0.2817, 0.5458], ["H", "2i", 0.3443, 0.8899, 0.0695], ["H", "2i", 0.3462, 0.3532, 0.3487], ["H", "2i", 0.4015, 0.5458, 0.086], ["H", "2i", 0.4315, 0.4262, 0.1757], ["H", "2i", 0.4382, 0.885, 0.6639], ["H", "2i", 0.4685, 0.6255, 0.5437], ["H", "2i", 0.5104, 0.3569, 0.0606], ["H", "2i", 0.507, 0.0817, 0.4486], ["O", "2i", 0.1839, 0.396, 0.8901], ["O", "2i", 0.3262, 0.7318, 0.3655], ["O", "2i", 0.4934, 0.8181, 0.2387], ["S", "2i", 0.3161, 0.8144, 0.2849], ["I", "2i", 0.2729, 0.9331, 0.8535]], "relaxed_in": "r²SCAN+rVV10", "starting_structure": "a measured one from the Crystallography Open Database"}, "ground_state": {"method": "r²SCAN+rVV10", "program": "dft", "energy_above_hull_meV_per_atom": 161, "band_gap_eV": 3.28, "band_gap_with_spin_orbit_eV": 3.26, "magnetic_order": "none"}, "notes_on_the_results": {"notes": ["The valence bands are as high at the zone-boundary point k = (0.5, 0, −0.5), to within 0.01 eV."]}, "run_times": {"this_property": ["HSE06 single point with band energies (80 atoms, 12 k-points, bands at 6 k-points): 39 s on 32 vCPUs (Intel Xeon).", "HSE06 single point with band energies (80 atoms, 6 k-points, bands at 2 k-points): 39 s on 16 vCPUs (Intel Xeon).", "HSE06+SOC single point with band energies (80 atoms, 6 k-points, bands at 2 k-points): 92 s on 32 vCPUs (AMD EPYC).", "Together these used 80 vCPU-minutes."]}}